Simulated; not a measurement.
{"formula": "BiSbTe2S", "space_group": "R3m", "property": "large polarons", "method": {"name": "r²SCAN+rVV10, by Fröhlich's model and Feynman's solution of it, from the band masses, the Born charges and the vibrations at Γ, with the response to a field in r²SCAN", "program": "dft", "known_error": "In our tests on six simple semiconductors and halides, the electrons' coupling lay within 20% of the value that follows from measurements in five (listed by Devreese, arXiv:cond-mat/0004497) and was half of it in CuCl (whose measured phonon we took from memory), and holes, edges of d or f bands and compounds of Pb, Bi or Po weren't tested."}, "notes": ["Spin–orbit coupling is left out. Where an edge is made of the levels of Bi or Sb or Te, other than s levels, it can change that carrier's mass severalfold, and the other values change with the mass.", "Masses are in electron masses, at the polar phonons' energy from each band edge, and α is the Fröhlich coupling. The model leaves out short-range forces, which can trap a carrier whatever its α.", "The remaining notes are on the crystal's structure and ground state.", "The ground state's two gaps alone don't show whether spin–orbit coupling has inverted the bands.", "Without spin–orbit coupling, the gap in r²SCAN+rVV10 of a compound of Pb, Bi or Po can be far wider than the real one, as it is in PbTe and Bi₂Te₃.", "With spin–orbit coupling a gap in r²SCAN+rVV10 is usually too narrow, unless the bands are inverted, so it needn't be nearer the real one than the gap without."], "caution": "Some of these results are doubtful; see the notes after them.", "structure": {"cell": {"a": 4.206, "c": 30.29}, "sites": [["Bi", "3a", 0, 0, 0], ["Sb", "3a", 0, 0, 0.2211], ["Te", "3a", 0, 0, 0.3928], ["Te", "3a", 0, 0, 0.8311], ["S", "3a", 0, 0, 0.6092]], "relaxed_in": "r²SCAN+rVV10", "starting_structure": "a calculated one, made by putting other elements into a structure from the Materials Project or the Crystallography Open Database and relaxing it with the learned potential PET-OMat"}, "values": {"electron_frohlich_coupling": 0.306, "electron_polaron_binding_meV": 6.3, "electron_polaron_mass_m_e": 0.11, "hole_frohlich_coupling": 0.407, "hole_polaron_binding_meV": 8.4, "hole_polaron_mass_m_e": 0.21, "mean_longitudinal_polar_phonon_meV": 21}, "ground_state": {"method": "r²SCAN+rVV10", "program": "dft", "energy_above_hull_meV_per_atom": 5, "magnetic_order": "none"}, "notes_on_the_results": {"notes": ["ε∞ is 20.49 and ε₀ is 84.8, and 1/ε∞ − 1/ε₀, as a mean over directions, is 0.0353. The longitudinal polar modes that screen most lie between 14 and 28 meV.", "Electrons, at Γ: the conductivity mass is 0.11, and α uses ⟨√m⟩² = 0.11. Summed over the polar modes, α is 0.31, and with a mean phonon of 20 meV the length √(ħ/2mω) is 41.2 Å. The polaron is bound by 6.3 meV, and its mass is 0.11.", "Holes, at Γ: the conductivity mass is 0.19, and α uses ⟨√m⟩² = 0.20. Summed over the polar modes, α is 0.41, and with a mean phonon of 21 meV the length √(ħ/2mω) is 30.7 Å. The polaron is bound by 8.4 meV, and its mass is 0.21.", "With so narrow a calculated gap, ε∞ and a light band's mass can be far off, and the polarons' values with them.", "Spin–orbit coupling more than halves the gap in r²SCAN+rVV10, so these values, which leave it out, may be far off.", "The remaining notes are on the crystal's structure and ground state.", "The crystal's relaxation moved far from the starting structure."]}, "run_times": {"this_property": ["r²SCAN+rVV10 finite-difference Γ-point phonons with their ground state (5 atoms, 338 k-points): 47 s on 16 vCPUs (AMD EPYC).", "r²SCAN DFPT permittivity and Born charges with their ground state (5 atoms, 338 k-points, further k-points of its own for the field's response): 49 s on 16 vCPUs (AMD EPYC).", "r²SCAN+rVV10 single point with band energies (5 atoms, 169 k-points, bands at 56 k-points): 13 s on 4 vCPUs (AMD EPYC).", "Together these used 26 vCPU-minutes."]}}